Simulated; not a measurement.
{"formula": "SrNpIrO6", "space_group": "P-31c", "property": "refractive index and optical absorption", "method": {"name": "r²SCAN by independent particles, moved to HSE06's gap, without excitons, local fields, phonons or spin–orbit coupling", "program": "dft", "known_error": "We have no test on magnets, and in our tests on 54 other crystals with direct gaps over 1.2 eV, it missed the refractive index measured below the gap by 3% on average."}, "notes": ["Spin–orbit coupling, which is left out, splits a partly filled f shell, and may change the gap and this spectrum markedly.", "The onsets share the error of HSE06's gap. We have no test on such magnets, and in our tests on four magnetic dioxides of actinides HSE06 missed the measured gap by 0.3 eV on average.", "The remaining notes are on the crystal's structure and ground state.", "A partly filled 5f shell has several states in r²SCAN, and a calculation can end in one that is up to 0.1 eV per atom above the lowest, with another gap and another ranking of the magnetic orders.", "The ground state's moments on neptunium are the spins alone, without the orbital moments that spin–orbit coupling brings. The real moments on neptunium, and their order, may be quite different, or they may vanish.", "r²SCAN puts the filled 5f levels of neptunium too high and the empty ones too low, so the real gap may be much wider than r²SCAN's, as it was by 1.5 to 2 eV in our tests of three dioxides.", "The magnetic orders were compared without spin–orbit coupling, which is strong on Ir, and can change which is lowest.", "r²SCAN can choose the wrong magnetic order, or give one to a crystal that really has none."], "caution": "Some of these results are doubtful; see the notes after them.", "structure": {"cell": {"a": 5.301, "c": 11.087}, "sites": [["Sr", "2b", 0, 0, 0], ["Np", "2c", "1/3", "2/3", 0.25], ["Ir", "2d", "2/3", "1/3", 0.25], ["O", "12i", 0.0124, 0.3654, 0.648]], "relaxed_in": "r²SCAN", "starting_structure": "a calculated one from the Alexandria database"}, "values": {"refractive_index_at_long_wavelengths": 2.36, "electronic_permittivity": 5.59, "refractive_index_at_589_nm": 2.68, "refractive_index_at_589_nm_by_polarisation": {"across c": 2.93, "along c": 2.1}, "birefringence_at_long_wavelengths": 0.459, "birefringence_at_589_nm": 0.844, "abbe_number": null, "onset_of_direct_absorption_at_1_per_μm_eV": 1.74, "onset_above_band_gap_eV": 0.11, "onset_of_direct_absorption_at_10_per_μm_eV": 2.31, "direct_absorption_at_589_nm_per_μm": 8.0, "efficiency_of_an_ideal_solar_cell_0.5_μm_thick_by_direct_absorption_percent": 24.7}, "ground_state": {"method": "r²SCAN", "program": "dft", "energy_above_hull_meV_per_atom": 106, "magnetic_order": "antiferromagnetic"}, "notes_on_the_results": {"notes": ["Every transition is moved up by 1.18 eV, which makes the least direct gap 1.67 eV, as in HSE06. The band gap in HSE06 is 1.62 eV, and without phonons nothing is absorbed between the two.", "The transition across r²SCAN's least direct gap is forbidden or nearly so: its Kane energy 2|p|²/m is under 0.01 eV. No transition at that point up to 3.0 eV higher has a mean Kane energy of 1 eV.", "Some polarisation reaches 1 per μm at 1.72 eV, and at 1.81 eV all of them do, a spread of 0.09 eV. By axis, it is first reached at 1.73 eV across c and 1.77 eV along c.", "Up to 9 eV, the mean ε₂, smoothed by 0.1 eV, has 5 peaks, of which the lowest in energy and the most prominent are 2.2 at 2.3 eV, 7.4 at 3.5 eV, 3.2 at 4.6 eV and 4.5 at 7.3 eV.", "Light of 589 nm lies above the direct gap, so the index there is the real part of a complex one, which we haven't tested and which can change fast with the wavelength. The mean index doesn't rise from 656 nm to 486, where it is 2.65 and 2.34, so it has no Abbe number.", "Sunlight (AM1.5G) offers 24.7 mA/cm² above the band gap of 1.62 eV, of which a film 500 nm thick on a mirror, with no reflection at its front, absorbs 20.3. With only the radiative loss of a perfect absorber with that gap, a film's efficiency would be 24.7%. That is as uncertain as the absorption near the edge.", "The shift exceeds the gap that it corrects, so the strength of the absorption near the edge is uncertain. Where that absorption is strong, the index is uncertain too, even at long wavelengths. In a magnet one shift for all transitions is crude, and those within an ion's own shell, which colour many such crystals, are missing. Its magnetic order, with its orbitals, has less symmetry than the given structure, and so adds to any difference between polarisations. Domains, or warmth, would average that part out. With Np, spin–orbit coupling could lower the edge by anything from almost nothing to about 1.2 eV, and no value from this spectrum is corrected for that. If p, d or f levels of Np and Ir form a band edge, spin–orbit coupling mixes them, which can brighten a weak or forbidden transition, though not one that parity forbids, and can shrink the spread between polarisations. r²SCAN misplaces the f levels of Np, so the transitions from or to them are unreliable.", "The order of its spins splits polarisations that the given structure makes alike, so the spread of the onsets is unsure, and the birefringence may owe something to that order.", "HSE06 can hold up moments and open a false gap in a compound of a 4d or 5d metal that is really a metal, as many ruthenates and molybdates are.", "The remaining notes are on the crystal's structure and ground state.", "In its magnetic order, a distortion strains the crystal by up to 0.9% and shifts atoms by up to 0.05 Å, which is averaged out in the structure that is given.", "The ground state's band edges weren't searched for again with spin–orbit coupling, so its gap with that may be too wide."]}, "run_times": {"this_property": ["HSE06 single point with band energies, 2 runs (36 atoms, 16 k-points, bands at 5 k-points, spin-polarised): 8.9 to 12 min each on 32 vCPUs (Intel Xeon).", "PBEsol+U single point, 2 runs (36 atoms, 4 k-points, spin-polarised): 23 to 38 s each on 4 vCPUs (Intel Xeon).", "PBEsol+U search for the lowest filling of the orbitals (36 atoms, 4 k-points, spin-polarised, light settings): 93 s on 4 vCPUs (Intel Xeon).", "r²SCAN single point with independent-particle optics, 2 runs (36 atoms, 72 k-points, spin-polarised): 2.5 min (1 k-point for the optics, 130 empty bands) and 82 min (201 empty bands, k·p interpolation between the k-points) on 16 vCPUs (Intel Xeon).", "Together these used 34 vCPU-hours."]}}